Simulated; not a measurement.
{"formula": "Ca4AsPO", "space_group": "I4mm", "property": "point defect", "of": {"defect": "Li on Ca's site", "site": ["Ca", "4b", 0, 0.5, 0.1679]}, "method": {"name": "DD-RSH-CAM supercell at one k-point, with the atoms held where r²SCAN left them after a search in PBEsol, and corrected for its size", "program": "VASP 6.6.1, with our DFT code for the band gap and the permittivities, and pydefect 0.10.1 for the correction", "known_error": "Four deep acceptors' levels were 0.4 to 1.2 eV deeper than measured."}, "notes": ["Charges from +1 to −1 were calculated, in a supercell of 49 atoms whose images lie 10.1 Å apart. There, at one mean-value k-point, away from Γ, VASP relaxed twelve defect structures with PBEsol, and then, with r²SCAN, the best at each charge that the defect held. A relaxation stops, often at its first step in the second functional, once it is predicted to gain under 4 meV more in the first or 8 meV in the second, and that gain is counted. One that runs out of steps may have up to 50 meV left. The size correction (after Kumagai and Oba) uses a static permittivity of 21 to 24 by axis. Of three sites it is on the one that is lowest at a charge of −1, by 0.46 and 0.49 eV in PBEsol. Its other charges were started only there, and on another site its levels may differ.", "Only the nearest neighbours are listed, so longer bonds may be left out.", "The remaining notes are on the crystal's structure and ground state.", "The gap in r²SCAN is typically 20 to 30% too narrow, by our tests."], "caution": "Some of these results are doubtful; see the notes after them.", "values": {"host_band_gap_eV": 2.34, "stable_charges": [0, -1], "transition_levels": [{"charges": "0/-1", "above_valence_band_eV": 0.02, "below_conduction_band_eV": 2.32, "kind": "shallow acceptor"}]}, "structure": {"cell": {"a": 4.508, "c": 15.245}, "sites": [["Ca", "2a", 0, 0, 0], ["Ca", "2a", 0, 0, 0.3455], ["Ca", "4b", 0, 0.5, 0.1679], ["As", "2a", 0, 0, 0.8071], ["P", "2a", 0, 0, 0.5342], ["O", "2a", 0, 0, 0.164]], "relaxed_in": "r²SCAN", "starting_structure": "a calculated one from the Alexandria database"}, "ground_state": {"method": "r²SCAN", "program": "our DFT code", "energy_above_hull_meV_per_atom": 1, "magnetic_order": "none"}, "notes_on_the_results": {"notes": ["VASP then ran DD-RSH-CAM on two of the defect's structures and on the perfect cell, with the atoms held. Those are the states that were stable in r²SCAN or might become so, and the hybrid hasn't tested any other charge. The valence-band top is the perfect cell's highest level, moved by r²SCAN's step from its k-point to the true top, and the gap of 2.3 eV is DD-RSH-CAM's by our DFT code. DD-RSH-CAM's share of exact exchange falls from 100% at short range to 15% at long range, which is the inverse of the crystal's electronic permittivity, and is half way between at 0.4 Å.", "As the Fermi level rises through the gap, the defect's charge goes from 0 to −1. (0/−1) is shallow: no deeper state of its hole was found, and a hydrogen-like model with a calculated band mass of 0.64 free-electron masses binds it by roughly 0.016 eV. No positive state was found to be stable in the gap.", "Counting from the valence-band top, the study from r²SCAN's energies, in HSE06's gap of 2.0 eV, has (0/−1) shallow, about 0.016 eV from the valence-band top by a hydrogen-like model.", "At a charge of −1, it has 2 O at 2.12 to 2.15 Å, 2 As at 3.14 Å and 2 P at 3.14 Å, where Ca had 2 O at 2.26 Å, 2 P at 3.04 Å and 2 As at 3.10 Å.", "In DD-RSH-CAM some of the charge is in a band at a charge of 0, so that state is left out.", "These further numbers aren't settled. A state at a charge of 0 isn't counted, since some of the charge is in a band. If it is counted, then by DD-RSH-CAM's own states, at 0 and −1, (0/−1) lies 0.18 eV above the valence-band top. The energy of so spread a hole depends on the cell. At its one k-point, the perfect crystal's highest filled level lies 0.19 eV below the valence-band top, and the hole gains up to 0.26 eV by exchange with itself.", "A shallow level's depth isn't the hybrid's own, since the model takes its mass and permittivity from the study in r²SCAN. In our tests on nine oxides of Zn, Cd or main-group metals, DD-RSH-CAM's gap was always wider than the measured one, by 0.7 eV on average. So this gap may be too wide, and levels may lie nearer one edge or both than is given."]}, "run_times": {"this_property": ["Our DFT code, r²SCAN DFPT permittivity and Born charges with their ground state (7 atoms, 100 k-points, 600-point k-mesh for the density and further k-points of its own for the field's response): 80 s on 4 vCPUs (AMD EPYC).", "Our DFT code, RPA@r²SCAN dielectric matrix at one q-point with its ground state (7 atoms, 9 k-points, 646 empty bands, 150 eV screening cutoff): 8 s on 16 vCPUs (AMD EPYC).", "Our DFT code, DD-RSH-CAM single point (7 atoms, 75 k-points): 36 s on 16 vCPUs (Intel Xeon).", "Our DFT code, DD-RSH-CAM's screened stand-in single point with band energies (7 atoms, 75 k-points, bands at 1 k-point): 17 s on 16 vCPUs (AMD EPYC).", "Our DFT code, r²SCAN single point (7 atoms, 75 k-points): 5 s on 4 vCPUs (Intel Xeon).", "Our DFT code, HSE06 single point with band energies (7 atoms, 75 k-points, bands at 1 k-point): 16 s on 16 vCPUs (AMD EPYC).", "Our DFT code, r²SCAN single point with band energies (7 atoms, 147 k-points, bands at 4 k-points): 6 s on 4 vCPUs (Intel Xeon).", "Our DFT code, r²SCAN DFPT Γ-point phonons, permittivity and Born charges with their ground state (7 atoms, 100 k-points, 600-point k-mesh for the density and further k-points of its own for the field's response): 45 s on 16 vCPUs (Intel Xeon).", "pydefect, finite-size charge corrections, 14 runs: 2 to 4 s each on 4 vCPUs, summing to 34 s.", "Its runs, timed or not, include those on the perfect crystal, and the semilocal search for the defect's structures."]}}